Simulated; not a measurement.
{"formula": "CsCuRuF6", "space_group": "C2/c", "property": "relaxed structure and formation energy", "method": {"name": "r²SCAN", "program": "dft", "known_error": "On oxides and halides in our tests, it missed measured formation enthalpies by 0.07 eV per atom and volumes by 1% on average. Its competing phases and elements may have used any of our builds. Put on one zero, their energies agreed within 0.13 meV per atom in nine of ten, but about one magnetic run in fifty ended in another state."}, "notes": ["A learned potential took the relaxation's first steps, and DFT finished it. No distortion of lower symmetry was looked for, except any that an order of spins or orbitals brings, so the crystal may be unstable against one.", "The hull is built from a list of measured and predicted phases of these elements, in the same method. Most of those were relaxed by a learned potential and then loosely by DFT, which in a few left the potential's cell as it was.", "In our tests the cohesive energies of 22 transition metals missed by 0.4 eV per atom on average, and a compound carries its elements' errors in proportion.", "A label such as F1 counts that element's sites, in the structure's order.", "The formation energy is relative to bcc Cs, fcc Cu, hcp Ru and F₂ molecules.", "Our list of phases has no other structure of this formula, so none was compared.", "The calculation leaves out spin–orbit coupling, which is strong on Ru, and can change or remove the moments, and with them the order and any gap.", "r²SCAN can choose the wrong magnetic order, or give one to a crystal that really has none."], "caution": "Some of these results are doubtful; see the notes after them.", "structure": {"cell": {"a": 10.279, "b": 10.669, "c": 7.148, "beta": 132.78}, "sites": [["Cs", "4e", 0, 0.3647, 0.25], ["Cu", "4a", 0, 0, 0], ["Ru", "4c", 0.25, 0.25, 0], ["F", "4e", 0, 0.0593, 0.25], ["F", "4e", 0, 0.6773, 0.25], ["F", "8f", 0.2017, 0.1198, 0.1415], ["F", "8f", 0.2051, 0.1364, 0.7458]], "relaxed_in": "r²SCAN", "before_relaxation": {"source": "a calculated one from the Alexandria database", "space_group": "Imma", "cell": {"a": 7.339, "b": 7.591, "c": 10.893}, "sites": [["Cs", "4e", 0, 0.25, 0.6085], ["Cu", "4c", 0.25, 0.25, 0.25], ["Ru", "4a", 0, 0, 0], ["F", "4e", 0, 0.25, 0.3124], ["F", "4e", 0, 0.25, 0.9312], ["F", "16j", 0.1979, 0.0441, 0.12]]}}, "values": {"formation_energy_eV_per_atom": -2.178, "energy_above_hull_meV_per_atom": 26, "cohesive_energy_eV_per_atom": 3.97, "band_gap_eV": 0.35, "gap_is_direct": false, "least_direct_gap_eV": 0.37, "density_g_per_cm3": 4.75, "volume_Å3_per_atom": 15.98, "magnetic_order": "antiferromagnetic", "kind_of_order_is_decided_in_this_method": true, "net_moment_μB_per_formula_unit": 0.0, "dimensions_of_bonding": 3, "is_polar": false, "nearest_neighbours_Å": {"Cu–F": 1.9, "Ru–F": 1.96, "Cs–F": 3.01}, "neighbours": {"Cs": "10 F at 3.01 to 3.60 Å [4 more F at 3.73 to 3.76 Å]", "Cu": "6 F (2 at 1.90, 2 at 2.03 and 2 at 2.15 Å) [CuF₆ octahedron, uneven bonds, angles 85 to 95°]", "Ru": "6 F (2 at 1.96, 2 at 1.97 and 2 at 2.04 Å) [RuF₆ octahedron, angles 84 to 96°]", "F1": "2 Cu at 1.90 Å (141° apart) and 1 Cs at 3.26 Å", "F2": "2 Ru at 2.04 Å (135° apart) and 1 Cs at 3.34 Å", "F3": "1 Ru at 1.97 Å, 1 Cu at 2.03 Å (Ru–F–Cu 136°) and 1 Cs at 3.20 Å", "F4": "1 Ru at 1.96 Å, 1 Cu at 2.15 Å (Ru–F–Cu 131°) and 2 Cs at 3.01 and 3.58 Å"}, "shortest_distances_of_other_pairs_Å": {"Cu–Cu": 3.57, "Cu–Ru": 3.7, "Ru–Ru": 3.77}, "lowest_mixture_of_other_formulas": [{"formula": "Cs2Cu3RuF12", "space_group": "P2_1/c", "share_of_atoms": 0.5, "formation_energy_eV_per_atom": -2.229, "structure_is_by_analogy": true}, {"formula": "CsRuF5", "space_group": "P2_12_12_1", "share_of_atoms": 0.389, "formation_energy_eV_per_atom": -2.409, "structure_is_by_analogy": true}, {"formula": "CuF2", "space_group": "P2_1/c", "share_of_atoms": 0.083, "formation_energy_eV_per_atom": -1.833, "structure_is_from": "the Materials Project"}, {"formula": "Ru", "share_of_atoms": 0.028}], "energy_above_that_mixture_meV_per_atom": 26}, "notes_on_the_results": {"notes": ["The crystal's relaxation began in space group Imma with 18 atoms in the primitive cell, and didn't keep that symmetry.", "Through its 6 F, Cu shares corners with 2 Cu (Cu–F–Cu 141°) and 4 Ru. Through its 6 F, Ru shares corners with 4 Cu and 2 Ru (Ru–F–Ru 135°). That count leaves out Cs.", "The band gap is indirect, from the zone-boundary point k = (0, 1, 0) to the zone-boundary point k = (0.5, 0.5, −0.5). The least direct gap lies at the zone-boundary point k = (0.5, 0.5, −0.5). Here k is in the reciprocal axes of the conventional cell.", "Without a U, the gap in r²SCAN of a compound with moments on an open d shell can be several times too narrow."]}, "run_times": {"relaxation_and_ground_state": ["The learned potential PET-MAD, first guess at the structure, which DFT may not use (18 atoms): 19 s on 4 vCPUs (AMD EPYC).", "r²SCAN single point, 2 runs (18 atoms): 23 s (5×5×5 k-mesh, light settings) and 35 s (45 k-points, spin-polarised) on 4 vCPUs (Intel Xeon).", "r²SCAN single point, 17 runs (spin-polarised): from 7 s (18 atoms, 5×5×5 k-mesh, light settings) to 68 s (36 atoms, 64 k-points, light settings) on 16 vCPUs, summing to 9.5 min.", "r²SCAN relaxation, 3 runs (18 atoms, spin-polarised): from 21 s (144 k-points, 7 steps) to 25 s (5×5×5 k-mesh, 6 steps) on 16 vCPUs, summing to 68 s.", "r²SCAN single point with band energies, 2 runs (18 atoms, 144 k-points, spin-polarised): 32 s (bands at 247 k-points) and 51 s (bands at 98 k-points) on 16 vCPUs.", "Together these used 3.3 vCPU-hours."]}}